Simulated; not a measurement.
{"material": "Cu₉Al₄ with Zn on 14 of 36 Cu sites", "family": "alloyed compounds of solder joints and wire bonds", "design": {"compound": "Cu9Al4", "pad_additive": "Zn", "pad_percent": 40, "solder_additive": "none", "solder_percent": 50}, "formula": "Cu11Zn7Al8", "started_from": "a structure of the plain compound from a list of calculated crystals, which a learned potential may have relaxed", "space_group_of_that_start": "P-43m", "method": "r²SCAN, at 0 K, with the cell and atoms relaxed and without spin–orbit coupling", "check_against_measurements": {"summary": "For plain compounds the change of volume passed its check against diffraction, where differences between two missed by 1.6 percentage points (root mean square, 106 crystals), or 2.1 for those of Fe and Co (19). So did an additive's effect on it in alloys without Fe or Co, missing by 0.8 in 10 series. The heat was compared with calorimetry on 52 crystals, and on 11 additions, whose effects it missed by 3.7 kJ for each mole of atoms, against a bar of 2.5, and the energy above rivals is unchecked.", "properties": {"change of volume": {"bar": "missed, with an error in an additive's effect of 1.01 percentage points in alloys with Fe or Co, the only ones that missed, against a bar of 1 and 1.7 for predicting no change", "least_change_taken_as_resolved": "2.2 percentage points"}, "heat of reaction": {"bar": "missed, with an error in a change of 11 kJ for each mole of atoms, against a bar of 8 and 27 for predicting no change", "least_change_taken_as_resolved": "11.1 kJ/mol of atoms"}}}, "warnings": "The compound is in the lowest of the ordered structures that were tried, which isn't always the one that is known, and it may form only when hot or under pressure. Most measured compounds of Cu, Ni, Fe and Co give out more heat than is calculated, so a positive heat needn't mean that one doesn't form. The rivals are the elements and a list of binary compounds, calculated in the same way, with no solid solutions or ternary compounds. Phonons aren't tested.", "volume_change_on_forming_from_the_solid_elements_percent": -3.58, "heat_of_formation_kJ_per_mole_of_atoms": -14.04, "energy_above_its_rivals_kJ_per_mole_of_atoms": 3.71, "rivals_lowest_mixture_by_shares_of_the_atoms": {"Zn": 0.085, "Cu5Zn8": 0.3, "CuAl": 0.615}, "largest_move_of_an_atom_on_relaxing_angstrom": 0.45, "largest_strain_of_the_cells_shape_percent": 0.0, "passes_the_test_of_stability": true, "test_of_stability": "On relaxing, no atom moves by over 0.6 Å and the cell's shape strains by at most 12%. The crystal also lies at most 5 kJ for each mole of atoms above its rivals, or, if the compound without additives already lies above its own rivals, at most 5 kJ more than that.", "volume_cubic_angstrom_per_atom": 13.134, "density_g_per_cm3": 6.674, "structure_before_relaxing": {"cell_angstrom": [[8.8106, 0.0, 0.0], [0.0, 8.8106, 0.0], [0.0, 0.0, 8.8106]], "symbols": ["Al", "Al", "Al", "Al", "Al", "Al", "Al", "Al", "Al", "Al", "Al", "Al", "Al", "Al", "Al", "Al", "Cu", "Cu", "Cu", "Cu", "Cu", "Cu", "Zn", "Zn", "Zn", "Zn", "Cu", "Zn", "Cu", "Cu", "Cu", "Cu", "Cu", "Cu", "Cu", "Cu", "Cu", "Cu", "Cu", "Cu", "Cu", "Cu", "Cu", "Zn", "Zn", "Zn", "Zn", "Zn", "Zn", "Zn", "Zn", "Zn"], "fractional_positions": [[0.12504, 0.12504, 0.12504], [0.87496, 0.12504, 0.87496], [0.87496, 0.87496, 0.12504], [0.12504, 0.87496, 0.87496], [0.811, 0.46786, 0.189], [0.46786, 0.811, 0.189], [0.811, 0.53214, 0.811], [0.53214, 0.811, 0.811], [0.189, 0.811, 0.46786], [0.811, 0.189, 0.46786], [0.53214, 0.189, 0.189], [0.46786, 0.189, 0.811], [0.189, 0.46786, 0.811], [0.189, 0.53214, 0.189], [0.811, 0.811, 0.53214], [0.189, 0.189, 0.53214], [0.32449, 0.67551, 0.67551], [0.64387, 0.0, 0.0], [0.0, 0.0, 0.35613], [0.0, 0.0, 0.64387], [0.0, 0.64387, 0.0], [0.0, 0.35613, 0.0], [0.85351, 0.5, 0.5], [0.14649, 0.5, 0.5], [0.5, 0.5, 0.85351], [0.5, 0.5, 0.14649], [0.35613, 0.0, 0.0], [0.5, 0.85351, 0.5], [0.31906, 0.31906, 0.02731], [0.68094, 0.02731, 0.68094], [0.68094, 0.97269, 0.31906], [0.97269, 0.68094, 0.31906], [0.02731, 0.68094, 0.68094], [0.31906, 0.68094, 0.97269], [0.68094, 0.31906, 0.97269], [0.02731, 0.31906, 0.31906], [0.31906, 0.02731, 0.31906], [0.97269, 0.31906, 0.68094], [0.31906, 0.97269, 0.68094], [0.68094, 0.68094, 0.02731], [0.67551, 0.67551, 0.32449], [0.67551, 0.32449, 0.67551], [0.32449, 0.32449, 0.32449], [0.83104, 0.16896, 0.16896], [0.16896, 0.16896, 0.83104], [0.16896, 0.83104, 0.16896], [0.83104, 0.83104, 0.83104], [0.60589, 0.39411, 0.39411], [0.39411, 0.39411, 0.60589], [0.39411, 0.60589, 0.39411], [0.60589, 0.60589, 0.60589], [0.5, 0.14649, 0.5]]}, "structure_after_relaxing": {"cell_angstrom": [[8.8064, -0.0, 0.0], [-0.0, 8.8064, -0.0], [0.0, -0.0, 8.8064]], "symbols": ["Al", "Al", "Al", "Al", "Al", "Al", "Al", "Al", "Al", "Al", "Al", "Al", "Al", "Al", "Al", "Al", "Cu", "Cu", "Cu", "Cu", "Cu", "Cu", "Zn", "Zn", "Zn", "Zn", "Cu", "Zn", "Cu", "Cu", "Cu", "Cu", "Cu", "Cu", "Cu", "Cu", "Cu", "Cu", "Cu", "Cu", "Cu", "Cu", "Cu", "Zn", "Zn", "Zn", "Zn", "Zn", "Zn", "Zn", "Zn", "Zn"], "fractional_positions": [[0.15454, 0.15454, 0.15454], [0.84546, 0.15454, 0.84546], [0.84546, 0.84546, 0.15454], [0.15454, 0.84546, 0.84546], [0.82832, 0.49221, 0.17168], [0.49221, 0.82832, 0.17168], [0.82832, 0.50779, 0.82832], [0.50779, 0.82832, 0.82832], [0.17168, 0.82832, 0.49221], [0.82832, 0.17168, 0.49221], [0.50779, 0.17168, 0.17168], [0.49221, 0.17168, 0.82832], [0.17168, 0.49221, 0.82832], [0.17168, 0.50779, 0.17168], [0.82832, 0.82832, 0.50779], [0.17168, 0.17168, 0.50779], [0.3276, 0.6724, 0.6724], [0.65889, 0.0, 0.0], [0.0, 0.0, 0.34111], [0.0, 0.0, 0.65889], [0.0, 0.65889, 0.0], [0.0, 0.34111, 0.0], [0.84912, 0.5, 0.5], [0.15088, 0.5, 0.5], [0.5, 0.5, 0.84912], [0.5, 0.5, 0.15088], [0.34111, 0.0, 0.0], [0.5, 0.84912, 0.5], [0.32687, 0.32687, 0.00758], [0.67313, 0.00758, 0.67313], [0.67313, 0.99242, 0.32687], [0.99242, 0.67313, 0.32687], [0.00758, 0.67313, 0.67313], [0.32687, 0.67313, 0.99242], [0.67313, 0.32687, 0.99242], [0.00758, 0.32687, 0.32687], [0.32687, 0.00758, 0.32687], [0.99242, 0.32687, 0.67313], [0.32687, 0.99242, 0.67313], [0.67313, 0.67313, 0.00758], [0.6724, 0.6724, 0.3276], [0.6724, 0.3276, 0.6724], [0.3276, 0.3276, 0.3276], [0.83591, 0.16409, 0.16409], [0.16409, 0.16409, 0.83591], [0.16409, 0.83591, 0.16409], [0.83591, 0.83591, 0.83591], [0.61666, 0.38334, 0.38334], [0.38334, 0.38334, 0.61666], [0.38334, 0.61666, 0.38334], [0.61666, 0.61666, 0.61666], [0.5, 0.15088, 0.5]]}, "additives_sites": "One ordered arrangement, the lowest that the learned potential PET-MAD found on relaxing candidates. It also gave the starting volume.", "unused_percentage": "Where the design's additive is \"none\", nothing is added, and the percentage beside it has no effect.", "run_times": ["search of arrangements with the learned potential PET-MAD (52 atoms): 852 s on 16 vCPUs (AMD EPYC).", "r²SCAN relaxation of the cell, 2 runs (52 atoms): 823 to 1,403 s each on 16 vCPUs (Intel Xeon).", "r²SCAN bands in the DFT code (52 atoms): 84 s on 16 vCPUs (Intel Xeon)."]}